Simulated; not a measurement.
{"formula": "ScRu2", "space_group": "P6_3/mmc", "property": "surface energy and work function", "of": {"face": "(0 0 0 1)", "termination": "half a plane of Ru, with Sc at 0.59 Å beneath it as cut"}, "method": {"name": "r²SCAN on a slab", "program": "dft", "known_error": "In our r²SCAN tests, work functions were 0.2 eV too low on average and up to 0.7 (37 faces of 16 crystals), and five elements' mean surface energies within 21% of measurement; compounds' are untested."}, "notes": ["The surface stress is rough: in our test on one face of a metal, it went from 0.8 to 1.9 N/m with the mesh and the thickness.", "The cut leaves half of one plane on each side, and a face that ends in a whole plane can have very different values.", "The cut breaks 40.0 Sc–Ru (3.00 to 3.09 Å), 13.3 Ru–Ru (2.63 Å) and 13.3 Sc–Sc (3.17 Å) bonds per nm², for the two new faces together.", "The slab is bare and stoichiometric. A learned potential (PET-OMat) chose its cut and starting positions, from which r²SCAN relaxed it. A reconstruction may have been missed, and no other thickness was tried."], "structure": {"cell": {"a": 5.096, "c": 8.607}, "sites": [["Sc", "4f", "1/3", "2/3", 0.0682], ["Ru", "2a", 0, 0, 0], ["Ru", "6h", 0.828, 0.656, 0.25]], "relaxed_in": "r²SCAN", "starting_structure": "a calculated one from the Materials Project", "slab": {"atoms": 48, "thickness_A": 17.2, "surface_cell": {"a": 5.1, "b": 8.83, "gamma": 90.0}}}, "values": {"surface_energy_J_per_m2": 2.36, "work_function_eV": 2.89, "tensile_surface_stress_averaged_over_directions_N_per_m": 1.3, "outer_atoms_move_out_from_slab_middle_A": {"Ru": -0.21}}, "ground_state": {"method": "r²SCAN", "program": "dft", "energy_above_hull_meV_per_atom": 0, "magnetic_order": "none"}, "notes_on_the_results": {"notes": ["Another cut of this face gives 2.36 J/m², as the mean of its two sides."]}, "run_times": {"this_property": ["The learned potential PET-OMat, first guess at the structure, which DFT may not use (12 atoms): 9 s on 4 vCPUs (Intel Xeon).", "The learned potential PET-OMat, screening and relaxations of candidate slabs, 4 runs (at most 112 atoms): from 74 s (1 face) to 4.0 min (12 faces) on 16 vCPUs (AMD EPYC), summing to 8.1 min.", "r²SCAN relaxation in a fixed cell, 5 runs (cell with vacuum): from 26 s (24 atoms, 64 k-points, 5 steps) to 3.7 min (72 atoms, 16 k-points, 9 steps) on 16 vCPUs, summing to 10 min.", "r²SCAN single point, 9 runs: from 22 s (24 atoms, 121 k-points, cell with vacuum) to 2.0 min (72 atoms, 33 k-points, cell with vacuum) on 16 vCPUs (AMD EPYC), summing to 10 min.", "r²SCAN single point (12 atoms, 968 k-points): 27 s on 4 vCPUs (AMD EPYC).", "Together these used 7.7 vCPU-hours.", "These runs were for 5 cuts of its faces together."]}}